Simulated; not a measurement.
{"formula": "La2Zr2O7", "space_group": "Fd-3m", "property": "the elastic constants, and the bulk, shear and Young's moduli", "method": {"name": "small strains, starting from the crystal as relaxed in BLYP", "program": "our DFT code", "run_in": "BLYP", "as_run": ["Our DFT code strained the relaxed crystal, in BLYP."], "in_general": "The cell is strained slightly along each independent direction, its atoms are relaxed, and the elastic constants are read from the stresses, in the ground state's own method and magnetic order. The moduli are Hill's means for a dense polycrystal at 0 K. They say how a perfect crystal gives at first, and nothing of when it yields or breaks. Our DFT code, VASP or ABINIT gives the forces and stresses, and our own scripts fit the constants to them. Outside our DFT code they also relax the atoms, and they correct VASP's stress for its cutoff."}, "notes": ["Our DFT code strained the relaxed crystal, in BLYP."], "structure": {"origin_choice": 2, "cell": {"a": 10.973}, "sites": [["La", "16c", 0, 0, 0], ["Zr", "16d", 0.5, 0.5, 0.5], ["O", "8a", 0.125, 0.125, 0.125], ["O", "48f", 0.4193, 0.125, 0.125]], "relaxed_in": "BLYP", "starting_structure": "a measured one from the Crystallography Open Database"}, "values": {"bulk_modulus_in_GPa": 149, "shear_modulus_in_GPa": 80, "Young's_modulus_in_GPa": 205}, "notes_on_the_results": {"notes": ["Elastic constants in GPa (atoms relaxed under strains of about 1%): C₁₁ = 254, C₁₂ = 95.9, C₄₄ = 81.5.", "A polycrystal, by Hill's mean: bulk modulus 149 GPa, shear modulus 80.5 GPa, Young's modulus 205 GPa, Poisson's ratio 0.27."]}, "run_times": {"this_calculation": ["Our DFT code, BLYP relaxation in a fixed cell for the elastic constants, 2 runs (22 atoms, 4×4×4 k-mesh, 3 steps): 8 to 14 s each on 16 vCPUs (AMD EPYC)."]}}